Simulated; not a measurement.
{"formula": "Ca2NiCuGa", "space_group": "Imm2", "property": "optical response and colour of a metal", "method": {"name": "r²SCAN", "program": "dft", "known_error": "In our tests on 21 metals, its reflectance near 633 nm missed the measured one by 4 percentage points in the median, but by 19 to 28 in copper, TiN and AuAl₂, and in an earlier test by 38 in VN."}, "notes": ["The spectrum is that of independent particles, without local fields or spin–orbit coupling. The free electrons' damping isn't calculated, but taken as 0.1 eV. The transitions between bands are smeared by 0.1 eV, and their lifetimes, which would smooth peaks and dips, are left out.", "A reflectance is a flat surface's at normal incidence, and the colour is that of its mirror reflection in daylight. They and ε are means over polarisations. The film is free-standing and has that mean ε, and the sunlight is AM1.5G. The sphere is far smaller than the wavelength, and a value for a range is a mean over photon energy.", "r²SCAN puts the filled d bands of Cu too high, so any transitions from them begin too low, in a true metal by some tenths of an eV.", "The lowest plasmon is taken as the first energy at which ε₁ rises through zero with an ε₂ under 2, or under 5 if that zero is sharp. The strongest peak of energy loss can lie far higher. Over 8 eV ε₁ often grazes zero, so the plasmon can be many eV wide, and another zero could have counted. Its energy hasn't been tested against measurement."], "structure": {"cell": {"a": 4.185, "b": 9.048, "c": 5.253}, "sites": [["Ca", "4d", 0, 0.3076, 0], ["Ni", "2a", 0, 0, 0.2442], ["Cu", "2a", 0, 0, 0.7485], ["Ga", "2b", 0, 0.5, 0.5121]], "relaxed_in": "r²SCAN", "starting_structure": "a calculated one from the Open Quantum Materials Database"}, "values": {"unscreened_plasma_energy_of_free_electrons_eV": 4.41, "least_unscreened_plasma_energy_over_polarisations_eV": 2.35, "polarisation_of_plasmon_and_onset": "along a", "lowest_plasmon_eV": 11.64, "interband_onset_eV": null, "reflectance_percent": {"450 nm": 56, "550 nm": 60, "633 nm": 58, "650 nm": 58}, "permittivity_at_633_nm": {"ε1": -4.4, "ε2": 13}, "interband_ε2": {"0.5 eV": 56, "0.75 eV": 43, "1 eV": 22, "1.25 eV": 18, "1.5 eV": 16, "2 eV": 13, "3 eV": 5.9, "5 eV": 4.3}, "plasmonic_quality_−ε1/ε2_at_633_nm": 0.33, "colour_CIELAB": {"L*": 81, "a*": -3, "b*": 3, "C*": 4}, "sunlight_absorbed_by_an_opaque_piece_percent": 37, "daylight_through_a_10_nm_film_percent": 32, "width_of_hyperbolic_range_eV": 0.0, "absorption_of_a_small_sphere_in_water_um2_per_um3": {"400 to 700 nm": 26, "700 to 1350 nm": 6.1}, "mean_interband_ε2_from_800_to_2500_nm": 30}, "ground_state": {"method": "r²SCAN", "program": "dft", "energy_above_hull_meV_per_atom": 17, "magnetic_order": "none"}, "notes_on_the_results": {"notes": ["The free electrons' plasma energy is 4.41 eV (6.6 along a, 2.4 along b and 3.0 along c). The plasmon is given for light polarised along a, where the crystal conducts best. With the transitions between bands, the lowest plasmon lies at 11.64 eV, where that polarisation's ε₁ rises through zero and ε₂, with the free electrons' part, is 0.60.", "For light polarised along a, the ε₂ of the transitions between bands is already over 1 at 0.3 eV, the lowest energy that is looked at, so no onset is given. A clear window, in which it stays under 1 just above the plasmon, is looked for only where the plasmon lies under 5 eV.", "At 633 nm, by axis, ε is −11 + 8.1i along a, 4.8 + 12i along b and −6.7 + 20i along c. Depending on the polarisation, it reflects 73% along a, 40% along b and 61% along c, a contrast of 33 points.", "The absorption of a small sphere of it in water has no strong, clear peak between 0.5 and 5 eV, but rises to 85 μm² per μm³ by 5 eV. The sphere's plasmon needs ε₁ near −3.5 and a small ε₂.", "From 2.75 eV to 3.77 eV, ε₁ is negative for one polarisation and positive for another, and that is the widest of several such stretches. But to count as hyperbolic it has to be larger in size than ε₂ in both, and no such range is 0.05 eV wide. Within that stretch it comes nearest at 3.48 eV, where ε is −1.6 + 4.7i along a, 1.9 + 7.4i along b and −4.0 + 4.9i along c."]}, "run_times": {"this_property": ["r²SCAN single point with independent-particle optics (5 atoms, 768 k-points, 384-point k-mesh for the optics, 81 bands, k·p interpolation between the k-points): 73 s on 4 vCPUs (AMD EPYC)."]}}